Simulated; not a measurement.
{"series": "Loss of OiPr from Mo(OiPr)Z5 as a radical, in the gas", "what_changes": "the ligand Z, which stays", "about": "These values are gathered from the members' own records, and the series may have further members that aren't given here. A pair of members is compared in the methods that have both. The methods disagree on it if two put it in opposite orders, each by more than any stated margin, and it's otherwise too close to tell if one is within that margin. Signs are counted likewise. A percentage is null where the mean size is within the margin. Agreement between methods doesn't show that they're right.", "quantities": [{"quantity": "the reaction's enthalpy at 298 K, in kJ/mol", "methods_and_checks": ["Single points, in Gaussian bases, on PBE0-D3(BJ) structures, with shared vibrational and spin–orbit terms. CCSD(T) is in a triple-zeta basis, with MP2's correction to quadruple zeta. A member may never have been made. The check that follows covers only the members that are marked as within it. On 30 measured transition metals' bond enthalpies (nearly all to F, Cl or methyl, and none of them to Zr or Hf), ωB97M-V is off by a mean of 18 kJ/mol (4.8%), and passes the marks that were set beforehand."], "members": [{"member": "MoF5(OiPr) (Z = F)", "note": "ωB97M-V's reaction energy is 31 kJ/mol below CCSD(T)'s 300 (both electronic), so the main value is unsure.", "ωB97M-V": 255.8, "PBE0-D3(BJ)": 265.2, "r²SCAN-D4": 302.1, "ωB97M(2)": 289.8, "CCSD(T)": 286.7}, {"member": "MoCl5(OiPr) (Z = Cl)", "note": "ωB97M-V's reaction energy is 40 kJ/mol below CCSD(T)'s 222 (both electronic), so the main value is unsure.", "ωB97M-V": 170.5, "PBE0-D3(BJ)": 189.0, "r²SCAN-D4": 219.2, "ωB97M(2)": 220.5, "CCSD(T)": 210.1}, {"member": "Mo(OiPr)6 (Z = OiPr, isopropoxo)", "ωB97M-V": 203.6, "PBE0-D3(BJ)": 202.5, "r²SCAN-D4": 242.1, "ωB97M(2)": 235.8}], "agreement": {"margin": 4.0, "all methods": {"on_each_member's_sign": {"agree": 3, "disagree": 0}, "on_each_pair's_order": {"agree": 3, "disagree": 0}}, "PBE0-D3(BJ) against ωB97M-V": {"on_each_member's_sign": {"agree": 3, "disagree": 0}, "on_each_pair's_order": {"agree": 3, "disagree": 0}, "mean_difference": 8.93, "mean_absolute_difference_as_percent_of_the_mean_size": 4.6, "mean_absolute_difference_in_changes_between_members_as_percent_of_their_mean_size": 23.0}, "r²SCAN-D4 against ωB97M-V": {"on_each_member's_sign": {"agree": 3, "disagree": 0}, "on_each_pair's_order": {"agree": 3, "disagree": 0}, "mean_difference": 44.5, "mean_absolute_difference_as_percent_of_the_mean_size": 21.2, "mean_absolute_difference_in_changes_between_members_as_percent_of_their_mean_size": 12.0}, "ωB97M(2) against ωB97M-V": {"on_each_member's_sign": {"agree": 3, "disagree": 0}, "on_each_pair's_order": {"agree": 3, "disagree": 0}, "mean_difference": 38.7, "mean_absolute_difference_as_percent_of_the_mean_size": 18.4, "mean_absolute_difference_in_changes_between_members_as_percent_of_their_mean_size": 20.9}, "CCSD(T) against ωB97M-V": {"on_each_member's_sign": {"agree": 2, "disagree": 0}, "on_each_pair's_order": {"agree": 1, "disagree": 0}, "mean_difference": 35.2, "mean_absolute_difference_as_percent_of_the_mean_size": 16.5, "mean_absolute_difference_in_changes_between_members_as_percent_of_their_mean_size": 10.2}}}, {"quantity": "the length of the bond that breaks, in Å", "methods_and_checks": ["Relaxed in PBE0-D3(BJ), in the DFT code. On 33 measured gas-phase bond lengths, PBE0-D3(BJ) is off by a mean of 0.009 Å (0.5%), and passes the marks that were set beforehand."], "members": [{"member": "MoF5(OiPr) (Z = F)", "PBE0-D3(BJ)": 1.789}, {"member": "MoCl5(OiPr) (Z = Cl)", "PBE0-D3(BJ)": 1.789}, {"member": "Mo(OiPr)6 (Z = OiPr, isopropoxo)", "PBE0-D3(BJ)": 1.913}]}]}